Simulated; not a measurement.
{"defect": "O in place of N", "place": "3.5 Å inside the electrode from interface 1", "stack": "orthorhombic Hf₀.₅Zr₀.₅O₂ between TiN(111) electrodes with 5.6 more O per nm²", "series": ["O in place of N, in a stack of orthorhombic Hf₀.₅Zr₀.₅O₂ between TiN(111) electrodes with 5.6 more O per nm², by its depth"], "model": "The clean cell has 374 atoms and an area of 160 Å², with sides of 15.2 and 10.5 Å. It repeats the electrode and the oxide with no vacuum, so it's a shorted capacitor with two interfaces, whose outer planes of metal are 18.1 Å apart. The electrode is 7 atomic planes of rock-salt TiN(111), ending in Ti. It's strained by +1.6% and +1.3% in the plane, to fit the oxide, which has r²SCAN's lattice. The oxide has 9 O atoms beyond its formula for each interface. Its interior is polarised across the layers, from interface 2 towards interface 1, and its planes of Hf and Zr alternate. From interface 1 to 2, its planes of 12 cations have 20, 24, 25, 24, 24, 24 and 21 O atoms before, between and after them. The oxide's first layer at interface 1 is polarised the other way, which makes a head-to-head wall about 5 Å in, with an extra O atom. The learned potential PET-MAD annealed its faces from 2200 K, with springs that kept the electrode whole and the layers from mixing. r²SCAN took the lowest of 3 such stacks, tried 14 local disturbances on it (none of the last round lowered it by over 0.06 eV), and relaxed its atoms and period. It is one model, and a real interface has many structures. The Zr atoms at the head-to-head wall can trap electrons, which then count in the charge state of a defect beside them.", "method": "Plane-wave PAW DFT, with waves that fade out about a cutoff of 510 eV and end at 561, a shifted 2×2×1 k-mesh and 0.2 eV of Gaussian smearing, extrapolated to none. The meta-GGA r²SCAN relaxed all the atoms. The screened hybrid HSE06, the meta-GGA LAK and the GGA PBEsol are single points on its structures. Each functional's last run had a search for lower electronic states, and a free spin unless a note says otherwise. A hybrid gives the oxide the widest gap of these, and is the least suited to the metal. The learned potential PET-MAD relaxed 11 starts at this site. r²SCAN relaxed 1 of the resulting forms. Before r²SCAN's lowest form was chosen, another learned potential relaxed 64 distortions of the best so far, which gave no new form to try. The lattice is the clean stack's. Every formation energy includes r²SCAN's step to a 4×4×1 mesh, which is +0.01 eV. The oxide's band edges are its bulk's in the same functional, lined up by the potential at its inner atoms. The cell is neutral, so any charge on the defect comes from the electrodes, whose Fermi level sets it. Every value is for this cell's 6.3 × 10¹³ defects per cm², with no correction to a lone defect. Inside the oxide that density favours smaller charges, lowers a positive defect's levels and raises a negative one's. No value has vibrations or temperature.", "known_errors": "Against 10 measured barriers for electrons, in stacks with stoichiometric interfaces, HSE06 was 1.34 eV off on average (42% of their size), mostly too low. That failed our check, as it did no better between like cases than predicting no change. Against 8 measured barriers for electrons, in stacks with oxidised interfaces, HSE06 was 0.80 eV off on average (25% of their size), mostly too low. That failed our check, as it did no better between like cases than predicting no change. A defect's shift of the barrier had the measured sign in 9 of 9 cases in HSE06, as a median over sites, though 7 of those medians were under 0.1 eV. No formation energy or size of a shift was checked. Where this model's barriers differ from a real gate's, a defect inside the oxide can take another charge there, and its energy differs by about its charge times that. In r²SCAN, doubling the cell's area (at one k-point) lowered the formation energies of charged defects inside the oxide by 0.07 to 0.21 eV in HfO₂ (four cases, averaging 3.5% of their mean size) and by 0.4 to 0.5 eV in SiO₂ (three, 23%). It moved two in amorphous Al₂O₃ by −0.1 and +0.7 eV, the second of which had rebuilt the small cell's glass, and two at an interface by up to 0.06 eV. A harder search, from other random starts, agreed within 0.02 eV in 22 of 23 sampled cases, and lowered one O vacancy in a glass by 1.4 eV (23%). Both used only PET-MAD. Further starts from another learned potential lowered 5 of 50 cases by over 0.1 eV, by a median of 0.4 eV (19%) and up to 4.8, and the method says whether this case had those. No search annealed, so a lower form can still be missed, above all in a glass.", "notes": ["In LAK, r²SCAN and PBEsol the oxide's inner atoms hold a little charge at the Fermi level, in the tails of the electrode's states or in states of their own.", "The clean oxide has filled states of its own in its gap, 1.1 eV under the Fermi level in r²SCAN.", "With a free spin HSE06 makes a false magnet of this electrode (0.19 μB on its average atom), so its values here have no spin."], "conventions": "A formation energy exchanges atoms with O₂ molecules and N₂ molecules. Edges and peaks count from the Fermi level, and the near atoms' places from the defect, with z rising through the oxide from interface 1 to 2. The barrier runs from the Fermi level to the oxide's conduction edge. The bands' shift fades towards a far electrode because the two are shorted. The barrier's shift follows that of the bands back to the nearer interface, and a positive one raises the electrode's effective work function.", "the_site_in_the_clean_stack_in_r²SCAN": [{"atom": "N74", "bonds_angstrom": ["Ti 2.15", "Ti 2.15", "Ti 2.15", "Ti 2.15", "Ti 2.15", "Ti 2.16"], "bader_charge": -1.81}], "formation_energy_eV": {"HSE06": -1.79, "LAK": -1.92, "r²SCAN": -1.89, "PBEsol": -1.78}, "electron_barrier_of_the_clean_interface_eV": {"HSE06": 0.32, "LAK": 0.12, "r²SCAN": 0.15, "PBEsol": 0.09}, "shift_of_that_barrier_eV": {"HSE06": -0.02, "LAK": -0.01, "r²SCAN": -0.01, "PBEsol": -0.01}, "agreement_of_the_functionals": {"formation_energy": "the same sign in all, with a spread of 0.14 eV, or 8% of its mean size", "shift_of_the_barrier": "within 0.02 eV of zero in all, with a spread of 0.01 eV"}, "relaxed_structure": {"r²SCAN": {"bonds_angstrom": {"O375": {"Ti95": 2.22, "Ti57": 2.22, "Ti54": 2.22, "Ti53": 2.23, "Ti96": 2.23, "Ti92": 2.25}}, "largest_move_of_a_host_atom_angstrom": {"within 5 Å": 0.09, "beyond": 0.04}, "near_atoms_angstrom": {"O375": [0.0, 0.0, 0.0], "Ti95": [-0.01, -1.81, 1.28], "Ti57": [1.57, -0.88, -1.3], "Ti54": [-0.02, 1.81, -1.29], "Ti53": [-1.58, -0.92, -1.28], "Ti96": [1.58, 0.93, 1.27], "Ti92": [-1.59, 0.91, 1.31], "N32": [-1.52, 0.83, -2.37], "N117": [1.5, -0.84, 2.4], "N114": [0.0, 1.78, 2.38], "N113": [-1.5, -0.89, 2.43], "N77": [1.5, -2.61, -0.03], "N78": [3.02, 0.02, -0.02], "N36": [1.51, 0.91, -2.45], "N75": [-1.53, 2.61, 0.02], "N70": [-3.03, -0.02, 0.03], "N35": [0.0, -1.79, -2.46]}}}, "electrons": {"HSE06": {"oxide_edges_nearest_the_defect_in_the_clean_stack_eV": {"valence": -5.24, "conduction": 0.32}, "bader_charges": {"O375": -1.48, "Ti95": 1.85, "Ti57": 1.83, "Ti54": 1.83, "Ti53": 1.83, "Ti96": 1.83, "Ti92": 1.84}, "their_changes_from_the_clean_stack": {"Ti95": -0.01, "Ti57": -0.02, "Ti54": -0.01, "Ti53": -0.01, "Ti96": -0.02, "Ti92": -0.02}, "shift_of_the_oxide's_bands_eV_by_distance_from_that_interface": {"4 Å": -0.02, "6 Å": -0.01, "9 Å": -0.01, "12 Å": -0.01, "14 Å": -0.01}}, "LAK": {"oxide_edges_nearest_the_defect_in_the_clean_stack_eV": {"valence": -4.46, "conduction": 0.12}, "bader_charges": {"O375": -1.47, "Ti95": 1.87, "Ti57": 1.85, "Ti54": 1.85, "Ti53": 1.85, "Ti96": 1.85, "Ti92": 1.86}, "their_changes_from_the_clean_stack": {"Ti95": -0.02, "Ti57": -0.02, "Ti54": -0.01, "Ti53": -0.02, "Ti96": -0.02, "Ti92": -0.02}, "spin_on_the_near_atoms_muB": 0.0, "shift_of_the_oxide's_bands_eV_by_distance_from_that_interface": {"4 Å": -0.01, "6 Å": -0.01, "9 Å": -0.01, "12 Å": -0.01, "14 Å": -0.01}}, "r²SCAN": {"oxide_edges_nearest_the_defect_in_the_clean_stack_eV": {"valence": -4.3, "conduction": 0.15}, "bader_charges": {"O375": -1.45, "Ti95": 1.8, "Ti57": 1.79, "Ti54": 1.79, "Ti53": 1.79, "Ti96": 1.79, "Ti92": 1.79}, "their_changes_from_the_clean_stack": {"Ti95": -0.01, "Ti57": -0.02, "Ti54": -0.01, "Ti53": -0.01, "Ti96": -0.02, "Ti92": -0.02}, "spin_on_the_near_atoms_muB": 0.0, "shift_of_the_oxide's_bands_eV_by_distance_from_that_interface": {"4 Å": -0.01, "6 Å": -0.01, "9 Å": -0.01, "12 Å": -0.01, "14 Å": -0.01}}, "PBEsol": {"oxide_edges_nearest_the_defect_in_the_clean_stack_eV": {"valence": -3.78, "conduction": 0.09}, "bader_charges": {"O375": -1.39, "Ti95": 1.71, "Ti57": 1.69, "Ti54": 1.7, "Ti53": 1.7, "Ti96": 1.69, "Ti92": 1.7}, "their_changes_from_the_clean_stack": {"Ti95": -0.01, "Ti57": -0.02, "Ti54": 0.0, "Ti53": -0.01, "Ti96": -0.01, "Ti92": -0.01}, "spin_on_the_near_atoms_muB": 0.0, "shift_of_the_oxide's_bands_eV_by_distance_from_that_interface": {"4 Å": -0.01, "6 Å": -0.01, "9 Å": -0.01, "12 Å": -0.01, "14 Å": -0.01}}}, "run_times": ["search of the defect's forms with the learned potential PET-MAD (374 atoms): 249 s on 16 vCPUs (AMD EPYC).", "relaxation with r²SCAN, 2 runs (374 atoms): 123 to 380 s each on 32 vCPUs (AMD EPYC).", "single point with r²SCAN, 4 runs (374 atoms): 703 to 1,560 s each on 32 vCPUs (AMD EPYC).", "relaxations with a learned potential, and not DFT (374 atoms): 11 s on one shared H100.", "single point with HSE06, 2 runs (374 atoms): 148 to 2,319 s each on one H200.", "single point with HSE06 (374 atoms): 151 s on one H100.", "single point with LAK, 2 runs (374 atoms): 1,137 to 2,050 s each on 32 vCPUs (AMD EPYC).", "single point with PBEsol, 2 runs (374 atoms): 508 to 1,088 s each on 32 vCPUs (AMD EPYC)."]}